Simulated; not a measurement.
{"formula": "La3CuGeSe7", "space_group": "P6_3", "property": "the gap and the moments in a hybrid functional", "method": {"name": "a hybrid functional, starting from the crystal as relaxed in r²SCAN+rVV10", "program": "dft", "settings": {"hybrid": "r2SCAN0"}, "run_in": "r²SCAN0", "as_run": ["The DFT code calculated the crystal as relaxed in r²SCAN+rVV10, with no atom moved, in r²SCAN0, which has 25% exact exchange at every range, with the rest of exchange and correlation from r²SCAN."], "in_general": "Bands and any moments are made self-consistent in the hybrid from the ground state's magnetic order, with atoms held and without spin–orbit coupling. The less a crystal screens, the more exact exchange it needs. In our tests against 125 nonmagnetic solids' measured gaps, HSE06 was mostly nearer where PBE0 gave under 5 eV, which averaged 0.5 too wide. PBE0 was nearer above. Beyond 6.5 eV both fell short. The DFT code gives the levels and the moments, and our own scripts find the band edges among them."}, "notes": ["The DFT code calculated the crystal as relaxed in r²SCAN+rVV10, with no atom moved, in r²SCAN0, which has 25% exact exchange at every range, with the rest of exchange and correlation from r²SCAN."], "values": {"band_gap_by_r²SCAN0_in_eV": 3.02}, "structure": {"cell": {"a": 10.718, "c": 6.154}, "sites": [["La", "6c", 0.1306, 0.3562, 0], ["Cu", "2a", 0, 0, 0.0274], ["Ge", "2b", "1/3", "2/3", 0.4147], ["Se", "2b", "1/3", "2/3", 0.7924], ["Se", "6c", 0.0926, 0.2524, 0.5165], ["Se", "6c", 0.1006, 0.5797, 0.2644]], "relaxed_in": "r²SCAN+rVV10", "starting_structure": "a measured one from the Crystallography Open Database"}, "notes_on_the_results": {"notes": ["Band gap (r²SCAN0): 3.02 eV, indirect, from a point near k = (0, 0, 0.14) to a point near k = (0, 0, 0.35). At their nearest, the two edges' k-points lie 0.21 Å⁻¹ apart. The least direct gap is 3.08 eV, at a point near k = (0, 0, 0.32). r²SCAN+rVV10's own gap is 1.53 eV, and its least direct gap is 1.57 eV. Here k is in the reciprocal axes of the conventional cell."]}, "run_times": {"this_calculation": ["r²SCAN0 single point with band energies (24 atoms, 36 k-points, bands at 6 k-points): 4.0 min on 32 vCPUs (Intel Xeon)."]}}